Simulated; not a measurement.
{"formula": "CuAlSe2", "space_group": "P4_2/m", "property": "relaxed structure and formation energy", "method": {"name": "r²SCAN+rVV10", "program": "dft", "known_error": "On compounds with a large volume per atom in our tests, it missed measured formation enthalpies by 0.06 eV per atom and volumes by 1.7% on average. Its competing phases and elements may have used any of our builds. Put on one zero, their energies agreed within 0.13 meV per atom in nine of ten, but about one magnetic run in fifty ended in another state."}, "notes": ["A learned potential took the relaxation's first steps, and DFT finished it. No distortion of lower symmetry was looked for, except any that an order of spins or orbitals brings, so the crystal may be unstable against one.", "The hull is built from a list of measured and predicted phases of these elements, in the same method. Most of those were relaxed by a learned potential and then loosely by DFT, which in a few left the potential's cell as it was.", "In our tests the cohesive energies of 22 transition metals missed by 0.4 eV per atom on average, and a compound carries its elements' errors in proportion.", "The formation energy is relative to fcc Cu, fcc Al and trigonal Se.", "r²SCAN+rVV10 puts Cu's and Ag's filled d levels too high, so such a compound's gap is typically 0.6 to 1.1 eV too narrow, and can close."], "structure": {"cell": {"a": 5.724, "c": 6.099}, "sites": [["Cu", "2c", 0, 0.5, 0], ["Al", "2e", 0, 0, 0.25], ["Se", "4j", 0.2593, 0.2017, 0]], "relaxed_in": "r²SCAN+rVV10", "before_relaxation": {"source": "a calculated one from the Open Quantum Materials Database", "space_group": "P4_2/m", "cell": {"a": 6.004, "c": 6.198}, "sites": [["Cu", "2c", 0, 0.5, 0], ["Al", "2e", 0, 0, 0.25], ["Se", "4j", 0.2391, 0.2034, 0]]}}, "values": {"formation_energy_eV_per_atom": -0.59, "energy_above_hull_meV_per_atom": 147, "cohesive_energy_eV_per_atom": 3.91, "band_gap_eV": 2.52, "gap_is_direct": false, "least_direct_gap_eV": 3.0, "density_g_per_cm3": 4.13, "volume_Å3_per_atom": 24.98, "magnetic_order": "none", "dimensions_of_bonding": 3, "is_polar": false, "nearest_neighbours_Å": {"Cu–Se": 2.26, "Al–Se": 2.42}, "neighbours": {"Cu": "2 Se at 2.26 Å (180° apart)", "Al": "4 Se at 2.42 Å [AlSe₄ tetrahedron, angles 102 to 113°]", "Se": "1 Cu at 2.26 Å and 2 Al at 2.42 Å"}, "shortest_distances_of_other_pairs_Å": {"Al–Al": 3.05, "Cu–Al": 3.24}, "lowest_mixture_of_other_formulas": [{"formula": "CuAl3Se5", "space_group": "P1", "share_of_atoms": 0.562, "formation_energy_eV_per_atom": -0.878, "structure_is_by_analogy": true}, {"formula": "Cu2AlSe3", "space_group": "Cc", "share_of_atoms": 0.375, "formation_energy_eV_per_atom": -0.556, "structure_is_from": "OQMD"}, {"formula": "Cu", "share_of_atoms": 0.062}], "energy_above_that_mixture_meV_per_atom": 112}, "measured": ["Measured on CuAlSe2 (chalcopyrite, I-42d): band gap 2.71 eV.", "Measured on CuAlSe2 (chalcopyrite, I-42d): band gap 2.65 eV (110 K, direct).", "Measured on CuAlSe2 (I-42d): band gap 2.6 eV.", "Measured on CuAlSe2 (chalcopyrite, I-42d): band gap 2.67 eV.", "Measured on CuAlSe2 (I-42d): band gap 2.7 eV.", "Measured on CuAlSe2 (chalcopyrite, I-42d): band gap 2.7 eV (direct).", "Measured on CuAlSe2 (chalcopyrite, I-42d): density 4.69 g/cm³ (298 K).", "Measured on CuAlSe2 (chalcopyrite, I-42d): density 4.7 g/cm³.", "Measured on AlCuSe2 (I-42d): volume 21.54 Å³/atom (diffraction)."], "notes_on_the_results": {"notes": ["Through its 4 Se, Al shares edges with 2 Al. That count leaves out Cu.", "The crystal lies 147 meV per atom above another structure of this formula, a measured one (COD 1542202) in space group I-42d. That structure has a formation energy of −0.737 eV per atom and 21.4 Å³ per atom, and is listed with 8 atoms in its primitive cell. On its own mesh of k-points, that structure's gap is 1.5 eV in r²SCAN+rVV10.", "No moments survive from a start with parallel spins.", "The band gap is indirect, from R to a point near k = (0.03, 0.1, 0). The least direct gap lies at a point near k = (0.08, 0.15, 0.21). Here k is in the reciprocal axes of the conventional cell."]}, "run_times": {"relaxation_and_ground_state": ["The learned potential PET-MAD, first guess at the structure, which DFT may not use (8 atoms): 17 s on 4 vCPUs (Intel Xeon).", "r²SCAN+rVV10 single point, 2 runs (8 atoms): 9 s (48 k-points, spin-polarised) and 10 s (200 k-points) on 4 vCPUs (AMD EPYC).", "r²SCAN+rVV10 relaxation (8 atoms, 48 k-points, 6 steps): 17 s on 4 vCPUs (AMD EPYC).", "r²SCAN+rVV10 single point with band energies, 5 runs (8 atoms, 48 k-points): from 8 s (bands at 25 k-points) to 12 s (bands at 63 k-points) on 4 vCPUs (AMD EPYC), summing to 48 s.", "Together these used 6.7 vCPU-minutes."]}}